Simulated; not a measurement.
{"formula": "Mg3Rh2Si", "space_group": "Fd-3m", "property": "band gap", "method": {"name": "HSE06, without phonons or spin–orbit coupling", "program": "dft", "known_error": "In our tests HSE06 closed several narrow gaps, of up to 0.3 eV, and an optical one of 0.75 eV. A zero can also be false where the real crystal has a lower symmetry."}, "values": {"band_gap_eV": 0.0}, "structure": {"origin_choice": 2, "cell": {"a": 11.556}, "sites": [["Mg", "48f", 0.4276, 0.125, 0.125], ["Rh", "32e", 0.2106, 0.2106, 0.2106], ["Si", "16c", 0, 0, 0]], "relaxed_in": "r²SCAN", "starting_structure": "a guess, made by putting other elements into another crystal's structure, and relaxing or resizing it with learned potentials"}, "ground_state": {"method": "r²SCAN", "program": "dft", "energy_above_hull_meV_per_atom": 0, "band_gap_eV": 0.0, "magnetic_order": "none"}, "run_times": {"this_property": ["HSE06 single point with band energies (24 atoms, 4×4×4 k-mesh, bands at 3 k-points): 52 s on 16 vCPUs (AMD EPYC)."]}}